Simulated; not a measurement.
{"formula": "Sr3Au", "space_group": "Pnma", "property": "electric field gradients and quadrupole couplings", "method": {"name": "r²SCAN", "program": "dft", "known_error": "In our tests on 74 crystals, 83 quadrupole couplings of various elements lay typically 10% from the measured ones, and within 25% four times in five, though small ones can be far off."}, "notes": ["The gradients are for atoms at rest. Vzz is the tensor's principal value of largest size. A coupling is the size of eQVzz/h, for the isotope's tabulated quadrupole moment Q (Stone, IAEA, INDC(NDS)-0833, 2021). A site's number counts its element's sites in the structure's order. The gradients are calculated with harder PAW data than usual, which can change the gradients at elements other than Au by about a tenth.", "Spin–orbit coupling is left out, which can move the gradients at and beside Au. In our tests it moved some heavy elements' by next to nothing, and Bi's in Bi₂Se₃ by over half."], "caution": "Some of these results are doubtful; see the notes after them.", "structure": {"cell": {"a": 8.166, "b": 11.006, "c": 7.393}, "sites": [["Sr", "4c", 0.0446, 0.25, 0.1626], ["Sr", "8d", 0.1706, 0.0722, 0.675], ["Au", "4c", 0.3766, 0.25, 0.9484]], "relaxed_in": "r²SCAN", "starting_structure": "a guess, made by putting other elements into another crystal's structure, and relaxing or resizing it with learned potentials"}, "values": {"sites": {"Sr1": {"Vzz_1e21_V_per_m2": -4.45, "asymmetry": 0.19, "isotope": "87Sr", "quadrupole_coupling_size_MHz": 32.8, "highest_NQR_line_MHz": 5.45}, "Sr2": {"Vzz_1e21_V_per_m2": 2.62, "asymmetry": 0.81, "isotope": "87Sr", "quadrupole_coupling_size_MHz": 19.3, "highest_NQR_line_MHz": 3.04}}}, "ground_state": {"method": "r²SCAN", "program": "dft", "energy_above_hull_meV_per_atom": 4, "magnetic_order": "none"}, "notes_on_the_results": {"notes": ["By Löwdin's projections, Au's d orbitals hold 9.69 electrons, and dxy + dx²−y² − (dxz + dyz)/2 − dz² is −0.01, with z along the axis of Vzz. These counts move charge from anions to cations, so they compare only between sites with like neighbours, and to about 0.03 electron. A positive imbalance makes Vzz more positive, but uneven p orbitals, which aren't counted, often outweigh it.", "At Sr1 and Sr2, a coarser mesh of k-points may change the gradient by up to a quarter, or by 0.04 × 10²¹ V/m² where it is small.", "Where the asymmetry is near 1, Vzz's sign and axis say little."]}, "run_times": {"this_property": ["r²SCAN single point with electric field gradients, 2 runs (16 atoms, 800 eV cutoff): 43 s (144 k-points) and 81 s (288 k-points) on 16 vCPUs (AMD EPYC).", "r²SCAN single point (16 atoms, 144 k-points): 24 s on 16 vCPUs (AMD EPYC).", "Together these used 39 vCPU-minutes."]}}